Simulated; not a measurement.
{"formula": "BiAuS2", "space_group": "Pm", "property": "effective masses", "method": {"name": "r²SCAN+rVV10 without spin–orbit coupling or phonons, as the bare bands' conductivity masses, averaged over each edge's carriers at 300 K", "program": "The DFT code and BoltzTraP2 26.3.1", "known_error": "Without spin–orbit coupling, masses in compounds of Tl, Pb, Bi, Po or At can be far off, and in our tests on two lead chalcogenides were about four times the measured ones or more."}, "notes": ["A carrier's mass is the harmonic mean over directions.", "The distance to the next band is the least at one k-point, among the states within 0.1 eV of the edge.", "Spin–orbit coupling on its heavy atoms can change the masses markedly.", "Coordinates of k are in the reciprocal axes of the conventional cell.", "The remaining notes are on the crystal's structure and ground state.", "The ground state's two gaps alone don't show whether spin–orbit coupling has inverted the bands.", "Without spin–orbit coupling, the gap in r²SCAN+rVV10 of a compound of Pb, Bi or Po can be far wider than the real one, as it is in PbTe and Bi₂Te₃.", "With spin–orbit coupling a gap in r²SCAN+rVV10 is usually too narrow, unless the bands are inverted, so it needn't be nearer the real one than the gap without."], "caution": "Some of these results are doubtful; see the notes after them.", "structure": {"cell": {"a": 4.198, "b": 7.588, "c": 6.251, "beta": 101.26}, "sites": [["Bi", "1a", 0, 0, 0], ["Bi", "1b", 0.0232, 0.5, 0.8787], ["Au", "2c", 0.4079, 0.253, 0.3386], ["S", "1a", 0.7341, 0, 0.3485], ["S", "1b", 0.0708, 0.5, 0.3073], ["S", "2c", 0.5948, 0.2483, 0.8071]], "relaxed_in": "r²SCAN+rVV10", "starting_structure": "a calculated one from the Alexandria database"}, "values": {"electron_mass_mₑ": 0.31, "electron_masses_by_direction_mₑ": {"at 13° from c": 0.24, "at 13° from the normal to the bc plane": 0.3, "along b": 0.45}, "electron_density_of_states_mass_mₑ": 0.5, "effective_density_of_conduction_states_at_300_K_per_cm3": 8.9e+18, "conduction_bottom_at": "near k = (0, 0.25, 0.5)", "distance_to_the_next_conduction_band_eV": 0.7, "hole_mass_mₑ": 1.0, "hole_masses_by_direction_mₑ": {"at 4° from the normal to the ab plane": 0.41, "along b": 3.0, "at 4° from a": 5.4}, "hole_density_of_states_mass_mₑ": 4.7, "effective_density_of_valence_states_at_300_K_per_cm3": 2.5e+20, "valence_top_at": "zone-boundary point k = (0, 0, 0.5)", "distance_to_the_next_valence_band_eV": 0.1}, "ground_state": {"method": "r²SCAN+rVV10", "program": "dft", "energy_above_hull_meV_per_atom": 83, "magnetic_order": "none"}, "notes_on_the_results": {"notes": ["HSE06 puts the valence top at zone-boundary point k = (0.5, 0.5, −0.5), so the holes' masses may differ from these.", "The remaining notes are on the crystal's structure and ground state.", "The crystal's strongest bonds, judged by their lengths, formed layers before its relaxation, and now form a three-dimensional network.", "Another structure of this formula, one built by analogy with a form of AgBiS₂, in space group P3_221, lies 27 meV per atom below the crystal."]}, "run_times": {"this_property": ["r²SCAN+rVV10 single point with band energies, 5 runs (8 atoms, 48 k-points): from 6 s (bands at 90 k-points) to 18 s (bands at 320 k-points) on 16 vCPUs, summing to 72 s.", "r²SCAN+rVV10 single point with band energies (8 atoms, 48 k-points, bands at 2 k-points): 11 s on 4 vCPUs (Intel Xeon).", "BoltzTraP2, band interpolation and Boltzmann transport (8 atoms, 5 bands, 586 irreducible k-points): 7 s on 4 vCPUs (Intel Xeon).", "Together these used 20 vCPU-minutes."]}}